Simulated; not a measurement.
{"formula": "Mg3Cu7Si4", "space_group": "C2/m", "property": "relaxed structure and formation energy", "method": {"name": "r²SCAN", "program": "dft", "known_error": "On alloys and other crystals with few anions or none in our tests, it missed measured formation enthalpies by 0.05 eV per atom and volumes by 1.5% on average. Its competing phases and elements may have used any of our builds. Put on one zero, their energies agreed within 0.13 meV per atom in nine of ten, but about one magnetic run in fifty ended in another state."}, "notes": ["A learned potential took the relaxation's first steps, and DFT finished it. No distortion of lower symmetry was looked for, except any that an order of spins or orbitals brings, so the crystal may be unstable against one.", "The hull is built from a list of measured and predicted phases of these elements, in the same method. Most of those were relaxed by a learned potential and then loosely by DFT, which in a few left the potential's cell as it was.", "In our tests the cohesive energies of 22 transition metals missed by 0.4 eV per atom on average, and a compound carries its elements' errors in proportion.", "The states at the Fermi level are averaged over about 0.1 eV.", "A label such as Mg1 counts that element's sites, in the structure's order.", "The formation energy is relative to hcp Mg, fcc Cu and diamond Si.", "Our list of phases has no other structure of this formula, so none was compared."], "structure": {"cell": {"a": 14.394, "b": 3.941, "c": 8.495, "beta": 124.55}, "sites": [["Mg", "2a", 0, 0, 0], ["Mg", "4i", 0.3233, 0, 0.3322], ["Cu", "2c", 0, 0, 0.5], ["Cu", "4i", 0.1349, 0, 0.3956], ["Cu", "4i", 0.3096, 0, 0.9732], ["Cu", "4i", 0.4973, 0, 0.7224], ["Si", "4i", 0.1111, 0, 0.8291], ["Si", "4i", 0.3239, 0, 0.7013]], "relaxed_in": "r²SCAN", "before_relaxation": {"source": "a calculated one from the Alexandria database", "space_group": "C2/m", "cell": {"a": 14.529, "b": 3.947, "c": 8.581, "beta": 124.01}, "sites": [["Mg", "2a", 0, 0, 0], ["Mg", "4i", 0.3253, 0, 0.3353], ["Cu", "2c", 0, 0, 0.5], ["Cu", "4i", 0.1391, 0, 0.4002], ["Cu", "4i", 0.3089, 0, 0.9755], ["Cu", "4i", 0.4965, 0, 0.7274], ["Si", "4i", 0.1107, 0, 0.8269], ["Si", "4i", 0.3234, 0, 0.7062]]}}, "values": {"formation_energy_eV_per_atom": -0.104, "energy_above_hull_meV_per_atom": 79, "cohesive_energy_eV_per_atom": 3.75, "band_gap_eV": 0.0, "states_at_fermi_level_per_eV_per_atom": 0.26, "unenhanced_sommerfeld_coefficient_mJ_per_K2_per_mol_of_atoms": 0.61, "density_g_per_cm3": 5.27, "volume_Å3_per_atom": 14.17, "magnetic_order": "none", "dimensions_of_bonding": 3, "is_polar": false, "nearest_neighbours_Å": {"Cu–Si": 2.3, "Mg–Si": 2.7}, "neighbours": {"Mg1": "6 Si (2 at 2.70 and 4 at 3.07 Å) and 10 Cu (2 at 2.77, 4 at 3.06 and 4 at 3.28 Å)", "Mg2": "5 Si (2 at 2.79, 2 at 2.85 and 1 at 3.13 Å) and 10 Cu at 2.80 to 3.05 Å [1 more Si at 3.58 Å]", "Cu1": "2 Si at 2.30 Å (180° apart), 6 Cu (2 at 2.55 and 4 at 2.74 Å) and 4 Mg at 2.88 Å", "Cu2": "3 Si (2 at 2.34 and 1 at 2.48 Å), 3 Cu (2 at 2.52 and 1 at 2.55 Å) and 4 Mg (1 at 2.77, 2 at 2.83 and 1 at 3.05 Å) [1 more Si at 2.92 Å]", "Cu3": "4 Si (1 at 2.39, 2 at 2.41 and 1 at 2.43 Å), 3 Cu (1 at 2.50 and 2 at 2.81 Å) and 5 Mg (3 at 2.94 and 2 at 3.28 Å)", "Cu4": "3 Si (2 at 2.39 and 1 at 2.40 Å), 5 Cu (1 at 2.50, 2 at 2.52 and 2 at 2.74 Å) and 4 Mg (1 at 2.80, 1 at 2.87 and 2 at 3.06 Å)", "Si1": "6 Cu (1 at 2.30, 3 at 2.39 and 2 at 2.41 Å) and 3 Mg (1 at 2.70 and 2 at 2.85 Å)", "Si2": "5 Cu at 2.34 to 2.48 Å and 5 Mg (2 at 2.79, 2 at 3.07 and 1 at 3.13 Å)"}, "shortest_distances_of_other_pairs_Å": {"Si–Si": 3.44, "Mg–Mg": 3.84}, "lowest_mixture_of_other_formulas": [{"formula": "Mg6Cu16Si7", "space_group": "Fm-3m", "share_of_atoms": 0.74, "formation_energy_eV_per_atom": -0.187, "structure_is_from": "the Materials Project"}, {"formula": "Mg2Cu3Si", "space_group": "P6_3/mmc", "share_of_atoms": 0.184, "formation_energy_eV_per_atom": -0.241, "structure_is_from": "the Materials Project"}, {"formula": "Si", "share_of_atoms": 0.076}], "energy_above_that_mixture_meV_per_atom": 79}, "notes_on_the_results": {"notes": ["No lower state came from starting with parallel spins."]}, "run_times": {"relaxation_and_ground_state": ["The learned potential PET-MAD, first guess at the structure, which DFT may not use (14 atoms): 11 s on 4 vCPUs (AMD EPYC).", "r²SCAN single point, 2 runs (14 atoms): 20 s (189 k-points, light settings) and 23 s (48 k-points, spin-polarised) on 4 vCPUs (Intel Xeon).", "r²SCAN single point, 3 runs (14 atoms): from 11 s to 14 s (both of those: 189 k-points, spin-polarised, light settings) on 16 vCPUs (Intel Xeon), summing to 38 s.", "r²SCAN relaxation (14 atoms, 225 k-points, 7 steps): 26 s on 16 vCPUs (Intel Xeon).", "r²SCAN single point with band energies (14 atoms, 240 k-points, bands at 296 k-points): 20 s on 16 vCPUs (Intel Xeon).", "Together these used 26 vCPU-minutes."]}}